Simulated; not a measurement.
{"formula": "Hg2AsF3", "space_group": "P-1", "property": "orbital make-up of the electronic states", "method": {"name": "r²SCAN+rVV10, with Löwdin's projections of the states", "program": "our DFT code", "known_error": "In our tests on 61 crystals, our DFT code and VASP agreed within 0.05 eV on a centre and 1 point on a share nine times in ten, but another choice of orbitals often changes a share by 10 to 60% of itself, and typically moves a centre by 0.1 eV, or by 0.3 for an early metal's d and 0.7 for a metal's p."}, "notes": ["Our DFT code projects the states on free atoms' orbitals, made orthogonal by Löwdin's method, and our own script averages over energy, so counts and shares are approximate.", "A shell's centre is the mean energy of the middle 80% of its filled states, over all its element's atoms, and its marks are the means around their 10% and 90% points. Its count includes its share of the bonds, so a formally empty shell has one too.", "What a shell has below the lowest energy that is counted, as in the 2s bands of N, O and F, is left out, so its count can be short.", "Energies are from the valence-band top, and states are counted down to −12 eV, or −17 for Hg 5d and As 4s. A shell may have gaps between its marks, so its centre is a mean and needn't be a level. Weight in a distant band can pull a mark far out, and the centre too.", "The shares of the highest filled and the lowest empty state are means over any states that are degenerate with them. Those within 0.3 eV can differ, since a flatter band nearby can outweigh that state.", "These states are calculated without spin–orbit coupling, which would split Hg 5d.", "The remaining notes are on the crystal's structure and ground state.", "With spin–orbit coupling a gap in r²SCAN+rVV10 is usually too narrow, so it needn't be nearer the real one than the gap without."], "caution": "Some of these results are doubtful; see the notes after them.", "values": {"filled_shells": {"Hg 5d": {"electrons_per_atom": 10.0, "centre_eV": -6.1, "lower_mark_eV": -6.7, "upper_mark_eV": -5.5}, "As 4s": {"electrons_per_atom": 1.5, "centre_eV": -9.45, "lower_mark_eV": -12.6, "upper_mark_eV": -3.8}, "As 4p": {"electrons_per_atom": 1.4, "centre_eV": -6.94, "lower_mark_eV": -8.5, "upper_mark_eV": -3.4}, "F 2p": {"electrons_per_atom": 5.2, "centre_eV": -6.51, "lower_mark_eV": -8.4, "upper_mark_eV": -5.1}}, "shares_within_0.3_eV_of_the_valence_band_top_percent": {"As 4p": 8, "F 2p": 4, "As 4s": 2, "Hg 5d": 2, "the rest": 85}, "shares_within_0.3_eV_of_the_conduction_band_bottom_percent": {"As 4p": 20, "F 2p": 4, "the rest": 75}, "shares_of_the_highest_filled_state_percent": {"As 4p": 7, "F 2p": 4, "As 4s": 2, "Hg 5d": 1, "the rest": 85}, "shares_of_the_lowest_empty_state_percent": {"As 4p": 22, "F 2p": 4, "the rest": 74}}, "structure": {"cell": {"a": 4.852, "b": 7.09, "c": 7.468, "alpha": 75.06, "beta": 82.37, "gamma": 90.65}, "sites": [["Hg", "2i", 0.2308, 0.1067, 0.0633], ["Hg", "2i", 0.2388, 0.6122, 0.0691], ["As", "2i", 0.3039, 0.2592, 0.4612], ["F", "2i", 0.0516, 0.7967, 0.5127], ["F", "2i", 0.2565, 0.4185, 0.6054], ["F", "2i", 0.3577, 0.0636, 0.6488]], "relaxed_in": "r²SCAN+rVV10", "starting_structure": "a calculated one from the Alexandria database"}, "ground_state": {"method": "r²SCAN+rVV10", "program": "our DFT code", "energy_above_hull_meV_per_atom": 86, "magnetic_order": "none"}, "notes_on_the_results": {"notes": ["The rest of the states lies in shells that aren't named, such as most elements' outer s, or in no orbital, as between the atoms. At the valence-band top and conduction-band bottom it is so large that the named shells are a poor description. Most metals' empty p shells aren't projected on, so their neighbours' counts and shares take in part of that weight.", "The remaining notes are on the crystal's structure and ground state.", "At its size, the gap in r²SCAN+rVV10 is typically 20 to 40% too narrow, by our tests, and can be under half the real one."]}, "run_times": {"this_property": ["Our DFT code, r²SCAN+rVV10 single point with density of states (12 atoms, 120 k-points, 768-point k-mesh for the density of states): 68 s on 16 vCPUs (Intel Xeon)."]}}